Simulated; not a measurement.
{"formula": "Sr6NiZn", "space_group": "Amm2", "property": "vacancy", "of": {"defect": "Sr vacancy", "charge": 0}, "method": {"name": "r²SCAN supercell, relaxed in a fixed cell", "program": "dft", "known_error": "In 25 pure metals the vacancy's energy was 0.3 eV from the measured one on average and up to 1.1 eV off; no alloy or metallic compound was checked, and of magnetic compounds only two oxides, whose O vacancies were 0.3 and 0.9 eV too high."}, "notes": ["An element's sites are numbered in the order in which the structure lists them."], "caution": "Some of these results are doubtful; see the notes after them.", "structure": {"cell": {"a": 4.259, "b": 11.62, "c": 14.557}, "sites": [["Sr", "2a", 0, 0, 0], ["Sr", "2b", 0.5, 0, 0.2443], ["Sr", "4d", 0, 0.1835, 0.7498], ["Sr", "4e", 0.5, 0.1718, 0.5023], ["Ni", "2a", 0, 0, 0.6017], ["Zn", "2b", 0.5, 0, 0.6724]], "relaxed_in": "r²SCAN", "starting_structure": "a calculated one from the Alexandria database"}, "values": {"formation_energy_with_its_atom_put_in_its_element_eV": null, "element_as": null, "change_of_net_moment_muB": null}, "ground_state": {"method": "r²SCAN", "program": "dft", "energy_above_hull_meV_per_atom": 68, "magnetic_order": "ferromagnetic", "kind_of_order_is_decided_in_this_method": false}, "notes_on_the_results": {"notes": ["Those differ slightly, which adds to the error of any difference between the runs, and can by itself fail a check.", "Its energy isn't settled. Of the 25 atoms over 6.7 Å away, it moves 13 by more than the 0.5 Å that is allowed. The largest such move is Sr's 2.14 Å, so the supercell may be too small for it, or the crystal unstable. The crystal itself has a lower form, into which the defect lets it relax. With the atom put back, the supercell of 48 atoms relaxes to 44 meV per atom under the crystal, or 2.13 eV in all. There Sr has moved furthest, by 1.14 Å, and to within 0.1 Å the space group is Pmn2_1. In a supercell of 48 atoms that repeats every 11.6 Å, the calculation gave 1.16 eV for the vacancy on Sr2, against fcc Sr (space group Fm-3m, ferromagnetic in r²SCAN, unlike the real metal; the moments lower that metal by about 8 meV per Sr atom). The vacancy is set against the supercell relaxed without it, which lies 2.13 eV under the undistorted crystal. The cell's net moment changed by −1.05 μB. A lone vacancy's energy in this crystal may be very different, so nothing here counts as a value. A learned potential (PET-OMat) gave DFT its first guess.", "The remaining notes are on the crystal's structure and ground state.", "The magnetic order is undecided, since no order with opposed spins was tried. DFT often gives a metal weak moments that the real one lacks, so this one's may not be real."]}, "run_times": {"this_property": ["The learned potential PET-OMat, relaxations of a supercell with a vacancy (47 atoms, 4 defect positions): 2.3 min on 16 vCPUs (AMD EPYC).", "r²SCAN relaxation in a fixed cell, 9 runs (8 k-points, spin-polarised): from 6.8 min to 21 min (both of those: 47 atoms, 6 steps) on 16 vCPUs (Intel Xeon), summing to 1.9 h.", "r²SCAN single point, 5 runs (spin-polarised): from 2.9 min (8 atoms, 432 k-points) to 48 min (48 atoms, 72 k-points) on 16 vCPUs (Intel Xeon), summing to 2.5 h.", "r²SCAN single point (8 atoms, 48 k-points, spin-polarised): 74 s on 4 vCPUs (Intel Xeon).", "r²SCAN single point, with its SCF unconverged, 3 runs (47 atoms, 8 k-points, spin-polarised): 21 to 35 min each on 16 vCPUs (Intel Xeon), summing to 82 min.", "r²SCAN single point, 3 runs (47 atoms, 8 k-points, spin-polarised): 2.8 to 4.6 h each on 32 vCPUs (Intel Xeon), summing to 11 h.", "Together these used 447 vCPU-hours.", "Its runs, timed or not, include those on the perfect crystal, but not any shared ones behind its element's energy."]}}